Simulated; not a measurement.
{"formula": "SrRhGeN", "space_group": "P4/nmm", "property": "orbital make-up of the electronic states", "method": {"name": "r²SCAN, with Löwdin's projections of the states", "program": "our DFT code", "known_error": "In our tests on 61 crystals, our DFT code and VASP agreed within 0.05 eV on a centre and 1 point on a share nine times in ten, but another choice of orbitals often changes a share by 10 to 60% of itself, and typically moves a centre by 0.1 eV, or by 0.3 for an early metal's d and 0.7 for a metal's p."}, "notes": ["Our DFT code projects the states on free atoms' orbitals, made orthogonal by Löwdin's method, and our own script averages over energy, so counts and shares are approximate.", "A shell's centre is the mean energy of the middle 80% of its filled states, over all its element's atoms, and its marks are the means around their 10% and 90% points. Its count includes its share of the bonds, so a formally empty shell has one too.", "What a shell has below the lowest energy that is counted, as in the 2s bands of N, O and F, is left out, so its count can be short.", "Energies are from the Fermi level, and states are counted down to −12 eV, or −17 for Ge 4s. A shell may have gaps between its marks, so its centre is a mean and needn't be a level. Weight in a distant band can pull a mark far out, and the centre too.", "Densities of states are of both spins, and are converged to about 5%, except beside narrow peaks and in dips. Those at the Fermi level are averaged over about 0.1 eV, so beside a steep edge they take in its tail.", "The rest of the states lies in shells that aren't named, such as most elements' outer s, or in no orbital, as between the atoms. Most metals' empty p shells aren't projected on, so their neighbours' counts and shares take in part of that weight.", "The empty d shell of Sr is projected on for the shares, and not for the counts.", "The d shell of Sr is wide enough to take in part of the neighbours' states, so its weight at the Fermi level can be too high."], "structure": {"origin_choice": 2, "cell": {"a": 4.023, "c": 8.781}, "sites": [["Sr", "2c", 0.25, 0.25, 0.3561], ["Rh", "2a", 0.75, 0.25, 0], ["Ge", "2c", 0.25, 0.25, 0.8472], ["N", "2c", 0.25, 0.25, 0.6418]], "relaxed_in": "r²SCAN", "starting_structure": "a calculated one from the Alexandria database"}, "values": {"filled_shells": {"Rh 4d": {"electrons_per_atom": 8.5, "centre_eV": -2.79, "lower_mark_eV": -5.0, "upper_mark_eV": -1.4}, "Ge 4s": {"electrons_per_atom": 1.2, "centre_eV": -9.49, "lower_mark_eV": -14.5, "upper_mark_eV": -6.4}, "Ge 4p": {"electrons_per_atom": 2.3, "centre_eV": -4.06, "lower_mark_eV": -6.5, "upper_mark_eV": -1.9}, "N 2p": {"electrons_per_atom": 4.5, "centre_eV": -2.59, "lower_mark_eV": -4.6, "upper_mark_eV": -1.4}}, "states_at_the_fermi_level_per_eV_per_atom": 0.12, "mean_states_per_eV_per_atom_in_ranges_from_the_fermi_level": {"−1.5 to 0 eV": 0.35, "−0.3 to 0 eV": 0.055, "0 to 0.3 eV": 0.31, "0 to 1.5 eV": 0.25}, "shares_at_the_fermi_level_percent": {"Rh 4d": 42, "N 2p": 14, "Ge 4p": 13, "Sr 4d": 13, "Ge 4s": 7, "the rest": 10}, "states_at_the_fermi_level_per_eV_per_atom_of_its_element": {"Sr 4d": 0.064, "Rh 4d": 0.2, "Ge 4s": 0.035, "Ge 4p": 0.065, "N 2p": 0.07}}, "ground_state": {"method": "r²SCAN", "program": "our DFT code", "energy_above_hull_meV_per_atom": 0, "magnetic_order": "none"}, "notes_on_the_results": {"notes": ["Within 1.5 eV of the Fermi level the density of states, per eV and atom and averaged over about 0.1 eV, is highest (1.24) at the lower end of that range. Within 1.5 eV of the Fermi level it is lowest (0.047) at −0.20 eV."]}, "run_times": {"this_property": ["Our DFT code, r²SCAN single point with density of states, 2 runs (8 atoms, 324 k-points, 2,048-point k-mesh for the density of states): 12 to 13 s each on 16 vCPUs (AMD EPYC).", "Of these, the runs added for the analysis of the shells (methods run: r²SCAN) used 3.5 vCPU-minutes.", "Of these, the runs added for the analysis of the Fermi level (methods run: r²SCAN) used 3.2 vCPU-minutes.", "A calculation may also rest on runs that weren't added for it."]}}